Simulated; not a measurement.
{"formula": "RbKPbF6", "space_group": "P-31c", "property": "relaxed structure and formation energy", "method": {"name": "r²SCAN", "program": "dft", "known_error": "On oxides and halides in our tests, it missed measured formation enthalpies by 0.07 eV per atom and volumes by 1% on average. Its competing phases and elements may have used any of our builds. Put on one zero, their energies agreed within 0.13 meV per atom in nine of ten, but about one magnetic run in fifty ended in another state."}, "notes": ["A learned potential took the relaxation's first steps, and DFT finished it. No distortion of lower symmetry was looked for, except any that an order of spins or orbitals brings, so the crystal may be unstable against one.", "The values with spin–orbit coupling rest on a further run, with no atom moved. All the others leave it out. In our tests on four compounds of Pb, formation energies lay 0.12 eV per atom below measured enthalpies on average without the coupling, and 0.03 below with it.", "The hull is built from a list of measured and predicted phases of these elements, in the same method. Most of those were relaxed by a learned potential and then loosely by DFT, which in a few left the potential's cell as it was.", "Without spin–orbit coupling, which lowers free atoms of Tl, Pb, Bi and Po, the cohesive energy is too high.", "The formation energy is relative to bcc Rb, bcc K, fcc Pb and F₂ molecules.", "Our list of phases has no other structure of this formula, so none was compared.", "The gap of a halide in r²SCAN is typically 25 to 35% too narrow, by our tests."], "values": {"formation_energy_eV_per_atom": -2.6, "energy_above_hull_meV_per_atom": 28, "cohesive_energy_eV_per_atom": 3.68, "band_gap_eV": 4.59, "gap_is_direct": true, "least_direct_gap_eV": 4.59, "density_g_per_cm3": 3.9, "volume_Å3_per_atom": 21.07, "magnetic_order": "none", "formation_energy_with_spin_orbit_eV_per_atom": -2.568, "band_gap_with_spin_orbit_eV": 4.6, "least_direct_gap_with_spin_orbit_eV": 4.6, "dimensions_of_bonding": 3, "is_polar": false, "nearest_neighbours_Å": {"Pb–F": 2.08, "K–F": 2.66, "Rb–F": 2.83}, "neighbours": {"Rb": "6 F at 2.83 Å [RbF₆ octahedron, angles 84 to 96°]", "K": "6 F at 2.66 Å", "Pb": "6 F at 2.08 Å [PbF₆ octahedron]", "F": "1 Pb at 2.08 Å, 1 K at 2.66 Å and 1 Rb at 2.83 Å"}, "shortest_distances_of_other_pairs_Å": {"K–Pb": 3.76}, "lowest_mixture_of_other_formulas": [{"formula": "K2PbF6", "space_group": "P-3m1", "share_of_atoms": 0.5, "formation_energy_eV_per_atom": -2.621, "structure_is_by_analogy": true}, {"formula": "Rb2PbF6", "space_group": "P-3m1", "share_of_atoms": 0.5, "formation_energy_eV_per_atom": -2.636, "structure_is_by_analogy": true}], "energy_above_that_mixture_meV_per_atom": 28}, "structure": {"cell": {"a": 6.509, "c": 10.339}, "sites": [["Rb", "2b", 0, 0, 0], ["K", "2c", "1/3", "2/3", 0.25], ["Pb", "2d", "2/3", "1/3", 0.25], ["F", "12i", 0.0651, 0.4017, 0.6393]], "relaxed_in": "r²SCAN", "before_relaxation": {"source": "a calculated one from the Alexandria database", "space_group": "P-31c", "cell": {"a": 6.635, "c": 10.202}, "sites": [["Rb", "2b", 0, 0, 0], ["K", "2c", "1/3", "2/3", 0.25], ["Pb", "2d", "2/3", "1/3", 0.25], ["F", "12i", 0.065, 0.402, 0.6368]]}}, "notes_on_the_results": {"notes": ["The relaxed crystal is itself among the listed phases, one from Alexandria.", "No moments survive from a start with parallel spins.", "The band gap is direct, at Γ."]}, "run_times": {"relaxation_and_ground_state": ["The learned potential PET-MAD, first guess at the structure, which DFT may not use (18 atoms): 16 s on 4 vCPUs (AMD EPYC).", "r²SCAN single point, 3 runs (18 atoms): from 10 s (18 k-points) to 26 s (24 k-points, spin-polarised) on 4 vCPUs (Intel Xeon), summing to 54 s.", "r²SCAN relaxation (18 atoms, 24 k-points, 6 steps): 25 s on 4 vCPUs (Intel Xeon).", "r²SCAN single point with band energies (18 atoms, 24 k-points, bands at 38 k-points): 13 s on 16 vCPUs (Intel Xeon).", "r²SCAN single point with band energies (18 atoms, 24 k-points, bands at 15 k-points): 17 s on 4 vCPUs (Intel Xeon).", "r²SCAN+SOC single point with band energies (18 atoms, 18 k-points, bands at 8 k-points): 11 s on 16 vCPUs (Intel Xeon).", "Together these used 14 vCPU-minutes."]}}